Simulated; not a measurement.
{"formula": "CeSiI", "space_group": "P-3m1", "property": "Bader charges", "method": {"name": "r²SCAN+rVV10, with Bader's analysis of the density", "program": "our DFT code", "known_error": "In our tests on over 100 crystals, our DFT code's and VASP's mean charges of an element differed by 0.01 e in the median, and by about 0.3 e at most, in perchlorates, where our DFT code's match a calculation with all the electrons."}, "notes": ["A Bader charge is not an oxidation state: in a salt it's usually smaller, and in an alloy it also counts how the atoms share the space.", "Our own script averages the atoms' charges, and gives any maximum of the density on a bond between two like atoms of a non-metal or metalloid to those atoms.", "Electrons between the atoms, as in an electride, count as an atom's unless the density has a maximum there.", "The values leave out spin–orbit coupling.", "The remaining notes are on the crystal's structure and ground state.", "r²SCAN leaves the 4f electron of trivalent Ce at the Fermi level, which can make an insulator a metal. A partly filled 4f shell has several states in r²SCAN, and a calculation can end in one that is up to 0.1 eV per atom above the lowest.", "Without a U, r²SCAN+rVV10 can turn an insulating oxide or halide with moments into a metal.", "r²SCAN+rVV10 can give a metal moments that are too large, or that the real one lacks, and can choose the wrong order."], "caution": "The crystal's structure or ground state is in some doubt; see the notes after the results.", "structure": {"cell": {"a": 4.156, "c": 11.76}, "sites": [["Ce", "2c", 0, 0, 0.1706], ["Si", "2d", "1/3", "2/3", 0.006], ["I", "2d", "1/3", "2/3", 0.6456]], "relaxed_in": "r²SCAN+rVV10", "starting_structure": "a calculated one from the Materials Project"}, "values": {"mean_charges_e": {"Ce": 1.47, "Si": -0.83, "I": -0.65}, "mean_basin_volumes_Å3": {"Ce": 22.0, "Si": 21.2, "I": 44.8}}, "ground_state": {"method": "r²SCAN+rVV10", "program": "our DFT code", "energy_above_hull_meV_per_atom": 0, "magnetic_order": "antiferromagnetic", "kind_of_order_is_decided_in_this_method": false}, "notes_on_the_results": {"notes": ["The remaining notes are on the crystal's structure and ground state.", "The magnetic order is undecided, since the states that were compared may fill their orbitals differently."]}, "run_times": {"this_property": ["Our DFT code, r²SCAN+rVV10 single point with Bader charges (12 atoms, 288 k-points, spin-polarised): 9.5 min on 16 vCPUs (AMD EPYC)."]}}